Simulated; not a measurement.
{"formula": "HoSb", "space_group": "Fm-3m", "property": "optical response and colour of a metal", "method": {"name": "r²SCAN+rVV10", "program": "our DFT code", "known_error": "In our tests on 21 metals, its reflectance near 633 nm missed the measured one by 4 percentage points in the median, but by 19 to 28 in copper, TiN and AuAl₂, and in an earlier test by 38 in VN."}, "notes": ["The spectrum is that of independent particles, without local fields or spin–orbit coupling. The free electrons' damping isn't calculated, but taken as 0.1 eV. The transitions between bands are smeared by 0.1 eV, and their lifetimes, which would smooth peaks and dips, are left out.", "A reflectance is a flat surface's at normal incidence, and the colour is that of its mirror reflection in daylight. They and ε are means over polarisations. The film is free-standing and has that mean ε, and the sunlight is AM1.5G. The sphere is far smaller than the wavelength, and a value for a range is a mean over photon energy. The dip is the lowest clear local minimum from 390 to 750 nm, and its place is only rough.", "The 4f electrons of Ho are held in the core, so every transition from or to them is missing.", "The lowest plasmon is taken as the first energy at which ε₁ rises through zero with an ε₂ under 2, or under 5 if that zero is sharp. The strongest peak of energy loss can lie far higher. Over 8 eV ε₁ often grazes zero, so the plasmon can be many eV wide, and another zero could have counted. Its energy hasn't been tested against measurement.", "The remaining notes are on the crystal's structure and ground state.", "Ho is calculated as trivalent, with its 4f electrons held in the core, so their moment and levels are left out. Its PAW file is pslibrary's, regenerated with an added f projector that was set by agreement with VASP.", "The ground state's values with spin–orbit coupling are our DFT code's without it, plus the changes that VASP finds in r²SCAN, since our DFT code can't add it with our PAW files that hold 4f electrons in the core."], "values": {"unscreened_plasma_energy_of_free_electrons_eV": 2.45, "lowest_plasmon_eV": 15.47, "interband_onset_eV": null, "reflectance_percent": {"450 nm": 38, "550 nm": 38, "633 nm": 39, "650 nm": 39}, "permittivity_at_633_nm": {"ε1": 8.2, "ε2": 12}, "dip_in_reflectance": {"wavelength_nm": 450, "reflectance_percent": 38}, "interband_ε2": {"0.5 eV": 3.7, "0.75 eV": 1.1, "1 eV": 9.8, "1.25 eV": 16, "1.5 eV": 13, "2 eV": 12, "3 eV": 11, "5 eV": 13}, "colour_CIELAB": {"L*": 68, "a*": 0, "b*": 1, "C*": 1}, "sunlight_absorbed_by_an_opaque_piece_percent": 60, "daylight_through_a_10_nm_film_percent": 36, "absorption_of_a_small_sphere_in_water_um2_per_um3": {"400 to 700 nm": 12, "700 to 1350 nm": 4.8}, "mean_interband_ε2_from_800_to_2500_nm": 9.0}, "structure": {"cell": {"a": 6.131}, "sites": [["Ho", "4a", 0, 0, 0], ["Sb", "4b", 0.5, 0.5, 0.5]], "relaxed_in": "r²SCAN+rVV10", "starting_structure": "a measured one from the Crystallography Open Database"}, "ground_state": {"method": "r²SCAN+rVV10", "program": "our DFT code", "energy_above_hull_meV_per_atom": 0, "magnetic_order_without_4f_moments": "none"}, "notes_on_the_results": {"notes": ["The mean ε₁ first rises through zero at 0.60 eV, but with an ε₂ of 4.7 that is too damped to count as a plasmon. With such a loss a zero counts only if its width is under a fifth of its energy, and this one's width is 0.13 eV, which depends on the assumed damping. The lowest zero that is sharp, or has little loss, is the plasmon at 15.47 eV.", "Up to 8 eV, the mean ε₂ of the transitions between bands has local peaks of 16 at 1.2 eV, 13 at 5.0 eV and 8.7 at 7.4 eV. It is already over 1 at 0.3 eV, the lowest energy that is looked at, so no onset is given. A clear window, in which it stays under 1 just above the plasmon, is looked for only where the plasmon lies under 5 eV.", "Between 0.5 and 5 eV, a small sphere of it in water absorbs with its most prominent peak at 0.57 eV, where its cross-section for each volume is 10 μm² per μm³ and ε is −1.9 + 5.4i. By 5 eV that cross-section has risen further, to 41. The sphere's plasmon needs ε₁ near −3.5 and a small ε₂."]}, "run_times": {"this_property": ["Our DFT code, r²SCAN+rVV10 single point with independent-particle optics (2 atoms, 1,024 k-points, 22 empty bands): 13 s on 4 vCPUs (AMD EPYC)."]}}